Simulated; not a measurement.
{"formula": "La5Al2", "space_group": "Ibam", "property": "plasma frequency and Fermi velocity", "method": {"name": "r²SCAN", "program": "The DFT code and BoltzTraP2 26.3.1", "known_error": "In our tests on 28 metals, its plasma frequencies missed the measured ones by 13% in the median and were mostly too high, most of all in the magnets Fe and FeSn, at 1.7 and 2.6 times the measured."}, "notes": ["BoltzTraP2 interpolated the bands from 1455 irreducible k-points. The sums over the Fermi surface are at 300 K, without spin–orbit coupling. The plasma frequency is Drude's, unscreened. All electrons are taken to have one mean free path λ, which isn't calculated. Correlations that make electrons heavier are left out."], "values": {"plasma_frequency_eV": 2.37, "rms_fermi_velocity_1e5_m_per_s": 2.54, "resistivity_times_mean_free_path_1e-16_ohm_m2": 23.9, "lowest_plasma_frequency_eV": 2.02, "highest_plasma_frequency_eV": 2.88, "resistivity_times_mean_free_path_along_best_axis_1e-16_ohm_m2": 17.0, "resistivity_times_mean_free_path_along_worst_axis_1e-16_ohm_m2": 31.6}, "structure": {"cell": {"a": 8.248, "b": 15.369, "c": 6.947}, "sites": [["La", "4a", 0, 0, 0.25], ["La", "8g", 0, 0.2438, 0.25], ["La", "8j", 0.1599, 0.4189, 0], ["Al", "8j", 0.2374, 0.624, 0]], "relaxed_in": "r²SCAN", "starting_structure": "a calculated one from the Alexandria database"}, "ground_state": {"method": "r²SCAN", "program": "dft", "energy_above_hull_meV_per_atom": 42, "magnetic_order": "none"}, "notes_on_the_results": {"notes": ["The plasma frequency is 2.88 eV along c, 2.10 along a and 2.02 along b, with a root mean square of 2.37. On their own k-mesh, these sums have 1.04 states per eV and atom at the Fermi level.", "The resistivity times λ is 17.0 × 10⁻¹⁶ Ω m² along c, 28.7 along a and 31.6 along b, with a harmonic mean of 23.9."]}, "run_times": {"this_property": ["r²SCAN single point with band energies, 9 runs (14 atoms, 120 k-points): from 15 s (bands at 34 k-points) to 1.8 min (bands at 1,455 k-points) on 16 vCPUs (AMD EPYC), summing to 6.5 min.", "BoltzTraP2, band interpolation and Boltzmann transport, 5 runs (14 atoms, 11 bands): from 3 s (34 irreducible k-points) to 19 s (1,455 irreducible k-points) on 4 vCPUs (AMD EPYC), summing to 33 s.", "Together these used 1.8 vCPU-hours."]}}